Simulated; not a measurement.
{"material": "amorphous Sb₁₇Se₆₈S₁₅", "family": "selector and phase-change alloys", "design": {"base": "Se", "second": "Sb", "second_percent": 17, "third": "S", "third_percent": 15, "fourth": null, "fourth_percent": 0}, "nominal_atomic_percent": {"S": 15.0, "Sb": 17.0, "Se": 68.0}, "method": "A learned potential (a NEP) made 4 melts of about 100 atoms at 1400 K. The DFT code then cooled them on r²SCAN+rVV10's own forces, from 1200 to 300 K at 14 K/ps under 0.3 GPa, at Γ, with large-core PAW datasets, a cutoff of 300 eV, a smearing of 0.15 eV, steps of 7 fs and a loose convergence of the electrons. It then relaxed the atoms and the volume at 0 K, with its usual datasets. The load was chosen to bring six trial glasses near their measured densities when a learned potential cooled them. So fast a quench leaves more disorder than a real glass has, and the composition may really crystallise or unmix. The DFT code calculated the cells in r²SCAN+rVV10 at Γ, without spin. A cell counts as relaxed if no force is over 0.15 eV/Å. A learned potential proposes how the ions follow a strain or a field, and directions in which it slides are pinned. That can leave one cell's modulus a fifth too high. The moduli are Voigt's averages, an upper bound. Neighbours are counted within 0.4 Å of the sum of their covalent radii but not across four-membered rings, and their means are over the atoms. The mean bond length averages each kind of bond's median. The formation energy is from the elements' crystals, in the same build and at the same cutoff but on their own k-meshes, with no correction. The electrons' responses are plain r²SCAN's. ε∞ and the Born charges are by perturbation theory, on a shifted 2×2×2 mesh. The spectrum is the DFT code's, of independent electrons on a 2×2×2 mesh, with the empty bands raised by HSE06's shift. Tauc's line is fitted where α is 100,000 to 400,000 per cm. The index is at 1550 nm, from that spectrum alone. The index leaves out the defects' absorption, below the Tauc gap or under 0.25 eV in r²SCAN. From that cut up to the foot of the range of Tauc's fit, or to 0.2 eV above the cut if that is higher, ε₂ is capped by a curve of Tauc's form, (1 − cut/E)², which is scaled to meet the spectrum there, so that ε₂ falls to zero with no step. That shape is a choice. The index's standard error holds the cut and the cap still. A nearly gapless cell's index can be a fifth from the others'. In plain r²SCAN the mean gap of the cells is 1.24 eV at Γ, but 1.13 eV on the spectrum's mesh, so a gap at Γ can overstate a cell's band gap.", "check_against_measurements": "None of these values has been checked against measurements.", "density_g_per_cm3": {"mean": 4.26, "standard_error": 0.052, "cells": 4}, "youngs_modulus_gpa": null, "refractive_index": {"mean": 2.71, "standard_error": 0.038, "cells": 4}, "static_dielectric_constant": {"mean": 11.224, "standard_error": 0.78, "cells": 4}, "tauc_gap_ev": {"mean": 1.62, "standard_error": 0.033, "cells": 4}, "mean_coordination": {"mean": 2.18, "standard_error": 0.006, "cells": 4}, "mean_bond_length_angstrom": {"mean": 2.447, "standard_error": 0.005, "cells": 4}, "formation_energy_ev_per_atom": {"mean": -0.02, "standard_error": 0.001, "cells": 4}, "reuss_lower_bound_on_youngs_modulus_gpa": null, "neighbours": {"S": {"S": {"number": 0.133, "median_distance_angstrom": 2.039}, "Sb": {"number": 0.883, "median_distance_angstrom": 2.481}, "Se": {"number": 0.983, "median_distance_angstrom": 2.219}}, "Sb": {"S": {"number": 0.779, "median_distance_angstrom": 2.481}, "Se": {"number": 2.25, "median_distance_angstrom": 2.627}}, "Se": {"S": {"number": 0.217, "median_distance_angstrom": 2.219}, "Sb": {"number": 0.562, "median_distance_angstrom": 2.627}, "Se": {"number": 1.228, "median_distance_angstrom": 2.361}}}, "spectrum": {"note": "Near and below the gap it includes the defect states that so fast a quench leaves. There one cell's transition can dominate, and so coarse a mesh can exaggerate it.", "photon_energy_ev": [0.6, 1.1, 1.6, 2.1, 2.6, 3.1, 3.6, 4.1, 4.6], "epsilon_2": [0.0, 0.0, 0.1, 1.624, 5.087, 7.567, 8.731, 9.44, 8.988]}, "each_cells_hse06_gap_between_levels_at_gamma_ev": [1.64, 1.572, 1.871, 1.847], "hse06_shift_of_the_spectrum_ev": 0.533, "each_cells_refractive_index": [2.754, 2.775, 2.603, 2.703], "notes_on_the_results": {"why_null": "Values of youngs_modulus_gpa and reuss_lower_bound_on_youngs_modulus_gpa that aren't known to be sound are left out.", "remarks": ["HSE06's highest filled and lowest empty levels at Γ may be a defect's.", "HSE06's shift is how much further apart it puts the six levels on each side of the gap, on average, than r²SCAN does.", "Tauc's line is fitted to the cells' mean r²SCAN spectrum of independent electrons, raised by HSE06's shift, where α is 100,000 to 400,000 cm⁻¹.", "The cells that have a spectrum have a mean density of 4.260 g/cm³.", "The index depends on the place and the shape of its cut. With a linear ramp from 0.2 eV below the cut to 0.2 eV above it, in place of the cap, it would be 2.712."]}, "run_times": ["melt and quench on a learned NEP in LAMMPS, and an anneal on PET-MAD-S 1.6, of which only 4 hot melts are used here, 6 runs (97 to 103 atoms): 709 to 986 s each on 4 vCPUs (AMD EPYC, Intel Xeon).", "r²SCAN+rVV10 dynamics in the DFT code, for one of a quench's four stages, 16 runs (97 to 103 atoms): 221 to 325 s each on one H100.", "r²SCAN+rVV10 relaxation, 4 runs (97 to 103 atoms): 302 to 472 s each on 8 vCPUs (Intel Xeon).", "r²SCAN optical spectrum and HSE06 levels in the DFT code, 4 runs (97 to 103 atoms): 180 to 519 s each on 16 vCPUs (Intel Xeon).", "r²SCAN+rVV10 elastic constants in the DFT code, with the ions' moves proposed by the learned potential PET-MAD-S 1.6, 4 runs (97 to 103 atoms): 240 to 520 s each on 16 vCPUs (AMD EPYC, Intel Xeon).", "r²SCAN response to a field in the DFT code, 4 runs (97 to 103 atoms): 19 to 30 s each on one H100.", "r²SCAN+rVV10 force constants in the DFT code, along moves proposed by the learned potential PET-MAD-S 1.6, 4 runs (97 to 103 atoms): 134 to 416 s each on 16 vCPUs (AMD EPYC, Intel Xeon)."]}